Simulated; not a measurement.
{"formula": "Ti2PdAl3", "space_group": "P6_3/mmc", "property": "plasma frequency and Fermi velocity", "method": {"name": "r²SCAN", "program": "The DFT code and BoltzTraP2 26.3.1", "known_error": "In our tests on 28 metals, its plasma frequencies missed the measured ones by 13% in the median and were mostly too high, most of all in the magnets Fe and FeSn, at 1.7 and 2.6 times the measured."}, "notes": ["BoltzTraP2 interpolated the bands from 585 irreducible k-points. The sums over the Fermi surface are at 300 K, without spin–orbit coupling. The plasma frequency is Drude's, unscreened. All electrons are taken to have one mean free path λ, which isn't calculated. Correlations that make electrons heavier are left out.", "These are the figures of the magnetic order that is given, and can change much with that order.", "The remaining notes are on the crystal's structure and ground state.", "r²SCAN can give a metal moments that are too large, or that the real one lacks, and can choose the wrong order."], "structure": {"cell": {"a": 5.205, "c": 8.049}, "sites": [["Ti", "4f", "1/3", "2/3", 0.0685], ["Pd", "2a", 0, 0, 0], ["Al", "6h", 0.8295, 0.659, 0.25]], "relaxed_in": "r²SCAN", "starting_structure": "a calculated one from the Alexandria database"}, "values": {"plasma_frequency_eV": 2.58, "rms_fermi_velocity_1e5_m_per_s": 2.75, "resistivity_times_mean_free_path_1e-16_ohm_m2": 22.6, "lowest_plasma_frequency_eV": 2.21, "highest_plasma_frequency_eV": 3.18, "resistivity_times_mean_free_path_along_best_axis_1e-16_ohm_m2": 16.1, "resistivity_times_mean_free_path_along_worst_axis_1e-16_ohm_m2": 28.2, "spin_polarisation_of_current_percent": -10}, "ground_state": {"method": "r²SCAN", "program": "dft", "energy_above_hull_meV_per_atom": 0, "magnetic_order": "ferromagnetic"}, "notes_on_the_results": {"notes": ["The plasma frequency is 2.21 eV in the ab plane and 3.18 along c, with a root mean square of 2.58.", "The resistivity times λ is 28.2 × 10⁻¹⁶ Ω m² in the ab plane and 16.1 along c, with a harmonic mean of 22.6.", "The mean plasma frequency is 1.73 eV for the majority spin and 1.91 eV for the minority spin, which add in squares. In these sums the two spins have 0.18 and 0.35 states per eV and atom, with root-mean-square velocities of 3.15 and 2.52 × 10⁵ m/s. With one relaxation time, the current's spin polarisation is 10%, in favour of the minority spin."]}, "run_times": {"this_property": ["r²SCAN single point with band energies, 7 runs (12 atoms, 864 k-points, spin-polarised): from 15 s (bands at 105 k-points) to 28 s (bands at 585 k-points) on 16 vCPUs, summing to 2.6 min.", "BoltzTraP2, band interpolation and Boltzmann transport, 4 runs (12 atoms): from 5 s (14 bands, 105 irreducible k-points) to 9 s (15 bands, 585 irreducible k-points) on 4 vCPUs (AMD EPYC), summing to 26 s.", "Together these used 43 vCPU-minutes."]}}